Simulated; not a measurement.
{"formula": "Zr6IrC4", "space_group": "Cmcm", "property": "relaxed structure and formation energy", "method": {"name": "r²SCAN", "program": "dft", "known_error": "On alloys and other crystals with few anions or none in our tests, it missed measured formation enthalpies by 0.05 eV per atom and volumes by 1.5% on average. Its competing phases and elements may have used any of our builds. Put on one zero, their energies agreed within 0.13 meV per atom in nine of ten, but about one magnetic run in fifty ended in another state."}, "notes": ["A learned potential took the relaxation's first steps, and DFT finished it. No distortion of lower symmetry was looked for, except any that an order of spins or orbitals brings, so the crystal may be unstable against one.", "The values with spin–orbit coupling rest on a further run, with no atom moved. All the others leave it out.", "The hull is built from a list of measured and predicted phases of these elements, in the same method. Most of those were relaxed by a learned potential and then loosely by DFT, which in a few left the potential's cell as it was.", "In our tests the cohesive energies of 22 transition metals missed by 0.4 eV per atom on average, and a compound carries its elements' errors in proportion.", "The states at the Fermi level are averaged over about 0.1 eV.", "A label such as Zr1 counts that element's sites, in the structure's order.", "The formation energy is relative to ω-Zr (lower in r²SCAN than its usual form), fcc Ir and graphite.", "Our list of phases has no other structure of this formula, so none was compared."], "values": {"formation_energy_eV_per_atom": -0.951, "energy_above_hull_meV_per_atom": 13, "cohesive_energy_eV_per_atom": 7.47, "band_gap_eV": 0.0, "states_at_fermi_level_per_eV_per_atom": 0.25, "unenhanced_sommerfeld_coefficient_mJ_per_K2_per_mol_of_atoms": 0.59, "density_g_per_cm3": 7.86, "volume_Å3_per_atom": 15.12, "magnetic_order": "none", "formation_energy_with_spin_orbit_eV_per_atom": -0.951, "band_gap_with_spin_orbit_eV": 0.0, "states_at_fermi_level_with_spin_orbit_per_eV_per_atom": 0.26, "dimensions_of_bonding": 3, "is_polar": false, "nearest_neighbours_Å": {"Zr–C": 2.25, "Zr–Ir": 2.62}, "neighbours": {"Zr1": "6 C (2 at 2.38 and 4 at 2.39 Å) and 12 Zr at 3.20 to 3.39 Å [ZrC₆ octahedron]", "Zr2": "2 C at 2.39 Å, 2 Ir at 2.62 Å and 10 Zr (4 at 3.31, 2 at 3.36 and 4 at 3.55 Å)", "Zr3": "5 C (1 at 2.29, 2 at 2.37 and 2 at 2.38 Å), 12 Zr at 3.26 to 3.55 Å and 1 Ir at 3.30 Å", "Zr4": "3 C (1 at 2.25 and 2 at 2.31 Å), 2 Ir at 2.76 Å and 10 Zr at 3.20 to 3.49 Å", "Ir": "8 Zr (2 at 2.62, 4 at 2.76 and 2 at 3.30 Å)", "C1 and C2": "6 Zr at 2.25 to 2.39 Å"}, "shortest_distances_of_other_pairs_Å": {"Ir–Ir": 3.36}, "lowest_mixture_of_other_formulas": [{"formula": "Zr6C5", "space_group": "C2/m", "share_of_atoms": 0.8, "formation_energy_eV_per_atom": -0.975, "structure_is_from": "Alexandria"}, {"formula": "ZrIr", "space_group": "Cmcm", "share_of_atoms": 0.127, "formation_energy_eV_per_atom": -0.972, "structure_is_from": "the Materials Project"}, {"formula": "Zr5Ir3", "space_group": "P6_122", "share_of_atoms": 0.073, "formation_energy_eV_per_atom": -0.825, "structure_is_from": "the Materials Project"}], "energy_above_that_mixture_meV_per_atom": 13}, "structure": {"cell": {"a": 3.36, "b": 11.187, "c": 17.704}, "sites": [["Zr", "4a", 0, 0, 0], ["Zr", "4c", 0, 0.1584, 0.25], ["Zr", "8f", 0, 0.2765, 0.5784], ["Zr", "8f", 0, 0.4563, 0.1515], ["Ir", "4c", 0, 0.8377, 0.25], ["C", "8f", 0, 0.0906, 0.1217], ["C", "8f", 0, 0.3612, 0.0393]], "relaxed_in": "r²SCAN", "before_relaxation": {"source": "a calculated one from the Alexandria database", "space_group": "Cmcm", "cell": {"a": 3.378, "b": 11.218, "c": 17.754}, "sites": [["Zr", "4a", 0, 0, 0], ["Zr", "4c", 0, 0.1576, 0.25], ["Zr", "8f", 0, 0.2761, 0.5784], ["Zr", "8f", 0, 0.4563, 0.1512], ["Ir", "4c", 0, 0.8388, 0.25], ["C", "8f", 0, 0.091, 0.1221], ["C", "8f", 0, 0.3613, 0.0391]]}}, "notes_on_the_results": {"notes": ["Through its 2 to 6 C, each Zr shares edges with 0 to 12 Zr, and corners with 6 to 10 Zr (Zr–C–Zr 89 to 180°). That count leaves out Ir.", "No lower state came from starting with parallel spins."]}, "run_times": {"relaxation_and_ground_state": ["The learned potential PET-MAD, first guess at the structure, which DFT may not use (22 atoms): 14 s on 4 vCPUs (AMD EPYC).", "r²SCAN single point, 2 runs (22 atoms): 21 s (96 k-points, light settings) and 29 s (40 k-points, spin-polarised) on 4 vCPUs (AMD EPYC).", "r²SCAN single point, 3 runs (22 atoms): from 17 s to 24 s (both of those: 96 k-points, spin-polarised, light settings) on 16 vCPUs (AMD EPYC), summing to 58 s.", "r²SCAN relaxation (22 atoms, 160 k-points, 6 steps): 30 s on 16 vCPUs (AMD EPYC).", "r²SCAN single point with band energies (22 atoms, 160 k-points, bands at 143 k-points): 28 s on 16 vCPUs (Intel Xeon).", "r²SCAN single point with density of states (22 atoms, 54 k-points, 432-point k-mesh for the density of states): 14 s on 16 vCPUs (AMD EPYC).", "r²SCAN+SOC single point with density of states (22 atoms, 54 k-points, 432-point k-mesh for the density of states): 40 s on 16 vCPUs (AMD EPYC).", "Together these used 50 vCPU-minutes."]}}